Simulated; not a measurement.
{"series": "The resistivity of Fe in place of an atom in conductors for wiring", "what_changes": "the conductor, and the site in a compound", "about": "These values are gathered from the members' own records, and the series may have further members that aren't given here. A pair of members is compared in the methods that have both. The methods disagree on it if two put it in opposite orders, each by more than any stated margin, and it's otherwise too close to tell if one is within that margin. Signs are counted likewise. A percentage is null where the mean size is within the margin. Agreement between methods doesn't show that they're right.", "quantities": [{"quantity": "the added resistivity in the dilute limit, in µΩ·cm per at.%, as a mean over directions", "methods_and_checks": ["The cold residual resistivity of a lone relaxed defect, by plane-wave PAW DFT, with no spin–orbit coupling. This method passed its lab check on elemental metals. The main method differed from the measured residual resistivities of 67 solutes and vacancies, in 12 elemental metals, by 30% on average, where our limit for passing is 35%. The 6 vacancies were off by a factor of 1.6 on average (5 too high), and the 12 solutes in cobalt by a factor of 1.6 on average (11 too low). The worst was a magnetic solute, too low by a factor of 4.9 in r²SCAN, but within a quarter in three other functionals. The main method differed from 6 less certain values, among them Ru's only two, by a factor of 2.3 on average. We found no measurement for Rh, Ir or a compound."], "members": [{"member": "Cu: Fe on the Cu site", "note": "Its final runs have a smearing of 0.03 eV, in place of our usual 0.1, unless this note says otherwise. The functionals differ widely here. A magnetic defect's scattering depends on how near each puts its spin-split levels to the Fermi level, so the first one's value is no surer than the others'.", "r²SCAN": 4.75, "PBEsol": 7.66, "RPBE": 6.74}, {"member": "Al3Sc: Fe on the Al site", "note": "The functionals differ widely here. A magnetic defect's scattering depends on how near each puts its spin-split levels to the Fermi level, so the first one's value is no surer than the others'.", "r²SCAN": 8.56, "PBEsol": 16.5, "RPBE": 13.0}, {"member": "Al3Sc: Fe on the Sc site", "r²SCAN": 17.2, "PBEsol": 21.5, "RPBE": 19.6}, {"member": "CoSi2: Fe on the Co site", "r²SCAN": 1.18, "PBEsol": 1.11, "RPBE": 1.18, "LAK": 1.3}, {"member": "CoSi2: Fe on the Si site", "r²SCAN": 17.4, "PBEsol": 20.6, "RPBE": 19.2}, {"member": "CuAl2: Fe on the Al site", "r²SCAN": 8.22, "PBEsol": 10.2, "RPBE": 8.69}, {"member": "CuAl2: Fe on the Cu site", "note": "It has a moment only in r²SCAN, and r²SCAN tends to overstate metals' moments.", "r²SCAN": 8.71, "PBEsol": 7.61, "RPBE": 7.44}, {"member": "Ir: Fe on the Ir site", "note": "Spin–orbit coupling, which these values lack, raises the small cell's by 18%. The functionals differ widely here. A magnetic defect's scattering depends on how near each puts its spin-split levels to the Fermi level, so the first one's value is no surer than the others'.", "r²SCAN": 3.09, "PBEsol": 2.1, "RPBE": 2.63}, {"member": "Mo: Fe on the Mo site", "r²SCAN": 2.97, "PBEsol": 2.87, "RPBE": 2.87}, {"member": "NiAl: Fe on the Al site", "note": "The functionals differ widely here. A magnetic defect's scattering depends on how near each puts its spin-split levels to the Fermi level, so the first one's value is no surer than the others'.", "r²SCAN": 4.41, "PBEsol": 6.08, "RPBE": 5.22}, {"member": "NiAl: Fe on the Ni site", "note": "It has a moment only in r²SCAN and RPBE, and r²SCAN tends to overstate metals' moments.", "r²SCAN": 3.49, "PBEsol": 5.44, "RPBE": 4.31}, {"member": "NiSi: Fe on the Ni site", "r²SCAN": 8.88, "PBEsol": 8.31, "RPBE": 8.7, "LAK": 9.59}, {"member": "NiSi: Fe on the Si site", "note": "The functionals differ widely here. A magnetic defect's scattering depends on how near each puts its spin-split levels to the Fermi level, so the first one's value is no surer than the others'.", "r²SCAN": 11.3, "PBEsol": 17.7, "RPBE": 15.7}, {"member": "RuAl: Fe on the Al site", "r²SCAN": 5.63, "PBEsol": 5.99, "RPBE": 6.02}, {"member": "RuAl: Fe on the Ru site", "r²SCAN": 3.44, "PBEsol": 3.25, "RPBE": 3.36}, {"member": "Ta: Fe on the Ta site", "note": "It has a moment only in r²SCAN, and r²SCAN tends to overstate metals' moments.", "r²SCAN": 2.78, "PBEsol": 2.17, "RPBE": 2.29}, {"member": "TiSi2: Fe on the Si site", "r²SCAN": 21.2, "PBEsol": 27.8, "RPBE": 25.1}, {"member": "TiSi2: Fe on the Ti site", "note": "It has a moment only in r²SCAN, and r²SCAN tends to overstate metals' moments.", "r²SCAN": 23.9, "PBEsol": 26.6, "RPBE": 26.9}, {"member": "Al: Fe on the Al site", "note": "It has a moment only in r²SCAN, PBEsol and RPBE, and r²SCAN tends to overstate metals' moments.", "r²SCAN": 4.67, "PBEsol": 5.25, "RPBE": 4.86}, {"member": "Co: Fe on the Co site"}, {"member": "Nb: Fe on the Nb site", "note": "It has a moment only in r²SCAN and RPBE, and r²SCAN tends to overstate metals' moments.", "r²SCAN": 2.21, "PBEsol": 1.73, "RPBE": 1.92}, {"member": "W: Fe on the W site", "note": "Spin–orbit coupling, which these values lack, raises the small cell's by 21%.", "r²SCAN": 4.12, "PBEsol": 3.58, "RPBE": 3.81}, {"member": "Ag: Fe on the Ag site", "note": "Its final runs have a smearing of 0.03 eV, in place of our usual 0.1, unless this note says otherwise. The functionals differ widely here. A magnetic defect's scattering depends on how near each puts its spin-split levels to the Fermi level, so the first one's value is no surer than the others'.", "r²SCAN": 2.06, "PBEsol": 7.18, "RPBE": 3.42}, {"member": "Au: Fe on the Au site", "note": "Its final runs have a smearing of 0.03 eV, in place of our usual 0.1, unless this note says otherwise. In RPBE it adds 28% less on 3×3×3 k-points, in another electronic state, than on the 6×6×6 that give its value, so it may not have converged with the mesh. Spin–orbit coupling, which these values lack, raises the small cell's by 61%. The functionals differ widely here. A magnetic defect's scattering depends on how near each puts its spin-split levels to the Fermi level, so the first one's value is no surer than the others'.", "r²SCAN": 3.3, "PBEsol": 7.19, "RPBE": 6.45}, {"member": "Ni: Fe on the Ni site"}, {"member": "Pd: Fe on the Pd site"}, {"member": "Pt: Fe on the Pt site"}, {"member": "V: Fe on the V site"}]}]}